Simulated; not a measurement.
{"series": "Wet etching by water, with 3 further water molecules: SiF₃ bound to SiH₃ through a bridge", "what_changes": "the bridge", "about": "These values are gathered from the members' own records, and the series may have further members that aren't given here. A pair of members is compared in the methods that have both. The methods disagree on it if two put it in opposite orders, each by more than any stated margin, and it's otherwise too close to tell if one is within that margin. Signs are counted likewise. A percentage is null where the mean size is within the margin. Agreement between methods doesn't show that they're right.", "quantities": [{"quantity": "the free-energy barrier at 25 °C, in kJ/mol, as the largest rise from the separate reactants, their complex or an intermediate", "methods_and_checks": ["Each cluster is a free molecule, whose name gives the bond that breaks after a dash, or as atoms 1 and 2 of its SMILES, and one step's rate isn't a film's etch rate. The functionals' values are def2-TZVPD single points by PySCF 2.15.1, in SMD water unless another continuum is named, on B3LYP-D4's structures, which a learned potential proposed, and with B3LYP-D4's vibrations. Any CCSD(T) is Psi4 1.11's DLPNO, with MP2's correction to the basis limit and ωB97M-V's solvation. The separate reactants are the cluster alone, and the etchant with its waters, each at 1 mol/L but for water, which is pure. Every method's barrier is along the path whose top is the lowest found by ωB97M-V, though it may start from a minimum beside that path, and every method's highest free energy is on that same path, which needn't be the lowest by the other methods. These calculations missed their check against measurements. ωB97M-V's barriers are 13 kJ/mol (17%) off on average for molecules in water, and order 49 of 53 clearly different pairs rightly, but its differences are about as far off as the measured ones are large. Against films' etch rates it's 27 kJ/mol (30%) off for Si, Ge and their compounds, and 44 (54%) too low for metals' oxides. It orders only 24 of 35 clear pairs of films rightly, and wrongly makes nitride faster than silica in dilute HF, and Ge slower than Si in H₂O₂."], "members": [{"member": "SiF₃–OSiH₃", "note": "Associative.", "ωB97M-V": 28.0, "PBE0-D3(BJ)": 31.8, "r²SCAN-D4": 28.0, "LC-ωPBE-D3(BJ)": 32.1, "CCSD(T)": 35.7, "ωB97M-V in C-PCM": 34.5}, {"member": "SiF₃–NHSiH₃", "note": "Associative.", "ωB97M-V": 25.3, "PBE0-D3(BJ)": 29.3, "r²SCAN-D4": 23.8, "LC-ωPBE-D3(BJ)": 29.0, "CCSD(T)": 30.8, "ωB97M-V in C-PCM": 31.2}, {"member": "SiF₃–N(SiH₃)₂", "note": "Associative.", "ωB97M-V": 31.1, "PBE0-D3(BJ)": 36.0, "r²SCAN-D4": 33.0, "LC-ωPBE-D3(BJ)": 32.8, "CCSD(T)": 45.9, "ωB97M-V in C-PCM": 42.5}, {"member": "SiF₃–CH₂SiH₃", "note": "Associative.", "ωB97M-V": 150.2, "PBE0-D3(BJ)": 146.0, "r²SCAN-D4": 131.9, "LC-ωPBE-D3(BJ)": 147.8, "CCSD(T)": 164.6, "ωB97M-V in C-PCM": 157.9}], "agreement": {"margin": 4.0, "all methods": {"on_each_member's_sign": {"agree": 4, "disagree": 0}, "on_each_pair's_order": {"agree": 3, "disagree": 0, "too_close_to_tell": 3}}, "PBE0-D3(BJ) against ωB97M-V": {"on_each_member's_sign": {"agree": 4, "disagree": 0}, "on_each_pair's_order": {"agree": 4, "disagree": 0, "too_close_to_tell": 2}, "mean_difference": 2.13, "mean_absolute_difference_as_percent_of_the_mean_size": 7.2, "mean_absolute_difference_in_changes_between_members_as_percent_of_their_mean_size": 7.3}, "r²SCAN-D4 against ωB97M-V": {"on_each_member's_sign": {"agree": 4, "disagree": 0}, "on_each_pair's_order": {"agree": 4, "disagree": 0, "too_close_to_tell": 2}, "mean_difference": -4.47, "mean_absolute_difference_as_percent_of_the_mean_size": 9.2, "mean_absolute_difference_in_changes_between_members_as_percent_of_their_mean_size": 16.4}, "LC-ωPBE-D3(BJ) against ωB97M-V": {"on_each_member's_sign": {"agree": 4, "disagree": 0}, "on_each_pair's_order": {"agree": 3, "disagree": 0, "too_close_to_tell": 3}, "mean_difference": 1.78, "mean_absolute_difference_as_percent_of_the_mean_size": 5.1, "mean_absolute_difference_in_changes_between_members_as_percent_of_their_mean_size": 5.7}, "CCSD(T) against ωB97M-V": {"on_each_member's_sign": {"agree": 4, "disagree": 0}, "on_each_pair's_order": {"agree": 4, "disagree": 0, "too_close_to_tell": 2}, "mean_difference": 10.6, "mean_absolute_difference_as_percent_of_the_mean_size": 18.1, "mean_absolute_difference_in_changes_between_members_as_percent_of_their_mean_size": 9.2}, "ωB97M-V in C-PCM against ωB97M-V": {"on_each_member's_sign": {"agree": 4, "disagree": 0}, "on_each_pair's_order": {"agree": 4, "disagree": 0, "too_close_to_tell": 2}, "mean_difference": 7.88, "mean_absolute_difference_as_percent_of_the_mean_size": 13.4, "mean_absolute_difference_in_changes_between_members_as_percent_of_their_mean_size": 4.7}}}, {"quantity": "the path's highest free energy above the separate reactants at 25 °C, in kJ/mol", "methods_and_checks": ["Each cluster is a free molecule, whose name gives the bond that breaks after a dash, or as atoms 1 and 2 of its SMILES, and one step's rate isn't a film's etch rate. The functionals' values are def2-TZVPD single points by PySCF 2.15.1, in SMD water unless another continuum is named, on B3LYP-D4's structures, which a learned potential proposed, and with B3LYP-D4's vibrations. Any CCSD(T) is Psi4 1.11's DLPNO, with MP2's correction to the basis limit and ωB97M-V's solvation. The separate reactants are the cluster alone, and the etchant with its waters, each at 1 mol/L but for water, which is pure. Every method's barrier is along the path whose top is the lowest found by ωB97M-V, though it may start from a minimum beside that path, and every method's highest free energy is on that same path, which needn't be the lowest by the other methods. These calculations missed their check against measurements. ωB97M-V's barriers are 13 kJ/mol (17%) off on average for molecules in water, and order 49 of 53 clearly different pairs rightly, but its differences are about as far off as the measured ones are large. Against films' etch rates it's 27 kJ/mol (30%) off for Si, Ge and their compounds, and 44 (54%) too low for metals' oxides. It orders only 24 of 35 clear pairs of films rightly, and wrongly makes nitride faster than silica in dilute HF, and Ge slower than Si in H₂O₂."], "members": [{"member": "SiF₃–OSiH₃", "ωB97M-V": 28.0, "PBE0-D3(BJ)": 31.8, "r²SCAN-D4": 25.6, "LC-ωPBE-D3(BJ)": 32.1, "CCSD(T)": 35.7, "ωB97M-V in C-PCM": 34.5}, {"member": "SiF₃–NHSiH₃", "ωB97M-V": 25.3, "PBE0-D3(BJ)": 29.3, "r²SCAN-D4": 23.8, "LC-ωPBE-D3(BJ)": 29.0, "CCSD(T)": 30.8, "ωB97M-V in C-PCM": 31.2}, {"member": "SiF₃–N(SiH₃)₂", "ωB97M-V": 31.1, "PBE0-D3(BJ)": 36.0, "r²SCAN-D4": 33.0, "LC-ωPBE-D3(BJ)": 32.8, "CCSD(T)": 45.9, "ωB97M-V in C-PCM": 42.5}, {"member": "SiF₃–CH₂SiH₃", "ωB97M-V": 150.2, "PBE0-D3(BJ)": 146.0, "r²SCAN-D4": 131.9, "LC-ωPBE-D3(BJ)": 147.8, "CCSD(T)": 164.6, "ωB97M-V in C-PCM": 157.9}], "agreement": {"margin": 4.0, "all methods": {"on_each_member's_sign": {"agree": 4, "disagree": 0}, "on_each_pair's_order": {"agree": 3, "disagree": 0, "too_close_to_tell": 3}}, "PBE0-D3(BJ) against ωB97M-V": {"on_each_member's_sign": {"agree": 4, "disagree": 0}, "on_each_pair's_order": {"agree": 4, "disagree": 0, "too_close_to_tell": 2}, "mean_difference": 2.13, "mean_absolute_difference_as_percent_of_the_mean_size": 7.2, "mean_absolute_difference_in_changes_between_members_as_percent_of_their_mean_size": 7.3}, "r²SCAN-D4 against ωB97M-V": {"on_each_member's_sign": {"agree": 4, "disagree": 0}, "on_each_pair's_order": {"agree": 4, "disagree": 0, "too_close_to_tell": 2}, "mean_difference": -5.07, "mean_absolute_difference_as_percent_of_the_mean_size": 10.3, "mean_absolute_difference_in_changes_between_members_as_percent_of_their_mean_size": 16.3}, "LC-ωPBE-D3(BJ) against ωB97M-V": {"on_each_member's_sign": {"agree": 4, "disagree": 0}, "on_each_pair's_order": {"agree": 3, "disagree": 0, "too_close_to_tell": 3}, "mean_difference": 1.78, "mean_absolute_difference_as_percent_of_the_mean_size": 5.1, "mean_absolute_difference_in_changes_between_members_as_percent_of_their_mean_size": 5.7}, "CCSD(T) against ωB97M-V": {"on_each_member's_sign": {"agree": 4, "disagree": 0}, "on_each_pair's_order": {"agree": 4, "disagree": 0, "too_close_to_tell": 2}, "mean_difference": 10.6, "mean_absolute_difference_as_percent_of_the_mean_size": 18.1, "mean_absolute_difference_in_changes_between_members_as_percent_of_their_mean_size": 9.2}, "ωB97M-V in C-PCM against ωB97M-V": {"on_each_member's_sign": {"agree": 4, "disagree": 0}, "on_each_pair's_order": {"agree": 4, "disagree": 0, "too_close_to_tell": 2}, "mean_difference": 7.88, "mean_absolute_difference_as_percent_of_the_mean_size": 13.4, "mean_absolute_difference_in_changes_between_members_as_percent_of_their_mean_size": 4.7}}}, {"quantity": "the free energy of the whole reaction with the neutral reagent, between separate molecules with no explicit water at 25 °C, in kJ/mol", "methods_and_checks": ["Each cluster is a free molecule, whose name gives the bond that breaks after a dash, or as atoms 1 and 2 of its SMILES, and one step's rate isn't a film's etch rate. The functionals' values are def2-TZVPD single points by PySCF 2.15.1, in SMD water unless another continuum is named, on B3LYP-D4's structures, which a learned potential proposed, and with B3LYP-D4's vibrations. Any CCSD(T) is Psi4 1.11's DLPNO, with MP2's correction to the basis limit and ωB97M-V's solvation. The separate reactants are the cluster alone, and the etchant with its waters, each at 1 mol/L but for water, which is pure.", "Against eight measured equilibria, ωB97M-V's net reactions are 28 kJ/mol (109%) too favourable for the four in which HF replaces a borate's OH, and 6 (47%) off on average for the rest."], "members": [{"member": "SiF₃–OSiH₃", "ωB97M-V": 1.5, "PBE0-D3(BJ)": 1.7, "r²SCAN-D4": 0.1, "LC-ωPBE-D3(BJ)": 3.7, "CCSD(T)": 4.0, "ωB97M-V in C-PCM": 2.2}, {"member": "SiF₃–NHSiH₃", "ωB97M-V": -30.4, "PBE0-D3(BJ)": -28.5, "r²SCAN-D4": -34.3, "LC-ωPBE-D3(BJ)": -26.5, "CCSD(T)": -30.7, "ωB97M-V in C-PCM": -35.9}, {"member": "SiF₃–N(SiH₃)₂", "ωB97M-V": -38.2, "PBE0-D3(BJ)": -36.5, "r²SCAN-D4": -42.2, "LC-ωPBE-D3(BJ)": -33.6, "CCSD(T)": -39.1, "ωB97M-V in C-PCM": -42.2}, {"member": "SiF₃–CH₂SiH₃", "ωB97M-V": -81.6, "PBE0-D3(BJ)": -76.3, "r²SCAN-D4": -86.6, "LC-ωPBE-D3(BJ)": -75.0, "CCSD(T)": -84.2, "ωB97M-V in C-PCM": -88.9}], "agreement": {"margin": 4.0, "all methods": {"on_each_member's_sign": {"agree": 3, "disagree": 0, "too_close_to_tell": 1}, "on_each_pair's_order": {"agree": 6, "disagree": 0}}, "PBE0-D3(BJ) against ωB97M-V": {"on_each_member's_sign": {"agree": 3, "disagree": 0, "too_close_to_tell": 1}, "on_each_pair's_order": {"agree": 6, "disagree": 0}, "mean_difference": 2.27, "mean_absolute_difference_as_percent_of_the_mean_size": 6.0, "mean_absolute_difference_in_changes_between_members_as_percent_of_their_mean_size": 6.0}, "r²SCAN-D4 against ωB97M-V": {"on_each_member's_sign": {"agree": 3, "disagree": 0, "too_close_to_tell": 1}, "on_each_pair's_order": {"agree": 6, "disagree": 0}, "mean_difference": -3.57, "mean_absolute_difference_as_percent_of_the_mean_size": 9.4, "mean_absolute_difference_in_changes_between_members_as_percent_of_their_mean_size": 4.2}, "LC-ωPBE-D3(BJ) against ωB97M-V": {"on_each_member's_sign": {"agree": 3, "disagree": 0, "too_close_to_tell": 1}, "on_each_pair's_order": {"agree": 6, "disagree": 0}, "mean_difference": 4.32, "mean_absolute_difference_as_percent_of_the_mean_size": 11.4, "mean_absolute_difference_in_changes_between_members_as_percent_of_their_mean_size": 5.4}, "CCSD(T) against ωB97M-V": {"on_each_member's_sign": {"agree": 3, "disagree": 0, "too_close_to_tell": 1}, "on_each_pair's_order": {"agree": 6, "disagree": 0}, "mean_difference": -0.325, "mean_absolute_difference_as_percent_of_the_mean_size": 4.2, "mean_absolute_difference_in_changes_between_members_as_percent_of_their_mean_size": 6.2}, "ωB97M-V in C-PCM against ωB97M-V": {"on_each_member's_sign": {"agree": 3, "disagree": 0, "too_close_to_tell": 1}, "on_each_pair's_order": {"agree": 6, "disagree": 0}, "mean_difference": -4.03, "mean_absolute_difference_as_percent_of_the_mean_size": 11.5, "mean_absolute_difference_in_changes_between_members_as_percent_of_their_mean_size": 9.9}}}]}